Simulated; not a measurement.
{"formula": "Ba8HfTi7O24", "space_group": "I4mm", "property": "elastic stiffness", "method": {"name": "r²SCAN, from the stresses under small strains with the atoms relaxed, at 0 K", "program": "dft", "known_error": "In our tests of r²SCAN on semiconductors and insulators without moments, the bulk modulus was typically 6% from the measured one (167 crystals), and the shear modulus 4%, mostly too high (57)."}, "notes": ["The values leave out spin–orbit coupling.", "The remaining notes are on the crystal's structure and ground state.", "The gap in r²SCAN is typically 20 to 30% too narrow, by our tests."], "caution": "Some of these results are doubtful; see the notes after them.", "values": {"bulk_modulus_GPa": null, "shear_modulus_GPa": null, "young_modulus_GPa": null, "poisson_ratio": null, "elastically_stable": null, "elastic_constants_GPa": null, "density_g_per_cm3": 6.31}, "structure": {"cell": {"a": 8.004, "c": 16.408}, "sites": [["Ba", "8c", 0.2456, 0.2456, 0], ["Ba", "8c", 0.2483, 0.2483, 0.2525], ["Hf", "2a", 0, 0, 0.6262], ["Ti", "2a", 0, 0, 0.1311], ["Ti", "2a", 0, 0, 0.3797], ["Ti", "2a", 0, 0, 0.877], ["Ti", "4b", 0, 0.5, 0.1319], ["Ti", "4b", 0, 0.5, 0.3809], ["O", "2a", 0, 0, 0.2435], ["O", "2a", 0, 0, 0.4927], ["O", "2a", 0, 0, 0.7496], ["O", "2a", 0, 0, 0.9913], ["O", "4b", 0, 0.5, 0.2432], ["O", "4b", 0, 0.5, 0.4914], ["O", "8d", 0.2488, 0, 0.3715], ["O", "8d", 0.2488, 0, 0.1221], ["O", "8d", 0.2513, 0, 0.8718], ["O", "8d", 0.2582, 0, 0.6202]], "relaxed_in": "r²SCAN", "starting_structure": "an ordered model of a disordered alloy, made by putting other elements into a structure from the Materials Project or the Crystallography Open Database and relaxing it with the learned potential PET-OMat"}, "ground_state": {"method": "r²SCAN", "program": "dft", "energy_above_hull_meV_per_atom": 6, "magnetic_order": "none"}, "notes_on_the_results": {"notes": ["Two cells with opposite strains lie on average 1.53 meV per atom lower than they would if their stress were linear in the strain, so the stresses give no reliable elastic constants. That happens where the structure is a shallow saddle at 0 K, so that a small strain of either sign tips its atoms off their places.", "A linear fit to the stresses all the same gives, in GPa, C₁₁ = 297, C₁₂ = 106, C₁₃ = 90.1, C₃₃ = 137, C₄₄ = 86.1, C₆₆ = 125 (atoms relaxed under strains of about 1%, x along a and y in the plane of a and b). Hill's mean of those gives a bulk modulus of 134 GPa and a shear modulus of 83.7 GPa. These numbers may be far off, and don't count as results."]}, "run_times": {"this_property": ["r²SCAN relaxation in a fixed cell for the elastic constants, 5 runs (40 atoms, 36 k-points): from 13 s (1 step) to 73 s (7 steps) on 16 vCPUs (AMD EPYC), summing to 4.6 min."]}}